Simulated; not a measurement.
{"formula": "AgRhS2", "space_group": "P6_3/mmc", "property": "band gap", "method": {"name": "HSE06, without phonons or spin–orbit coupling, but for the values that name the coupling", "program": "dft", "known_error": "In our tests on 13 compounds of Ru, Rh or Os without moments, to which it gave under 2.3 eV, HSE06's gap was always wider than the measured one, by 0.35 eV on average."}, "notes": ["HSE06's band edges were sought on its k-mesh, at points where the ground state's bands lie at or near their edges, and where its own levels pointed to a narrower gap. So a place that symmetry doesn't fix is usually taken from those bands, and is only rough.", "Coordinates of k are in the reciprocal axes of the conventional cell."], "values": {"band_gap_eV": 1.63, "gap_type": "indirect", "valence_top_at": "near k = (0.16, 0, 0)", "conduction_bottom_at": "near k = (0.3, 0, 0)", "least_direct_gap_eV": 1.99, "least_direct_gap_at": "near k = (0.27, 0.02, 0)", "band_gap_with_spin_orbit_eV": 1.61}, "structure": {"cell": {"a": 3.533, "c": 14.299}, "sites": [["Ag", "2c", "1/3", "2/3", 0.25], ["Rh", "2a", 0, 0, 0], ["S", "4f", "1/3", "2/3", 0.084]], "relaxed_in": "r²SCAN", "starting_structure": "a calculated one from the Alexandria database"}, "ground_state": {"method": "r²SCAN", "program": "dft", "energy_above_hull_meV_per_atom": 0, "band_gap_eV": 0.9, "magnetic_order": "none"}, "notes_on_the_results": {"notes": ["The gap with spin–orbit coupling is HSE06's, less the 0.02 eV that the coupling takes from the gap in r²SCAN on this structure."]}, "run_times": {"this_property": ["HSE06 single point with band energies (8 atoms, 128 k-points, bands at 5 k-points): 19 s on 16 vCPUs (AMD EPYC).", "r²SCAN+SOC single point with band energies (8 atoms, 128 k-points, with a search for the band edges over many further k-points): 6 s on 16 vCPUs (AMD EPYC).", "Together these used 6.7 vCPU-minutes.", "Of these, the runs added for a study of the band edges with spin–orbit coupling (methods run: r²SCAN+SOC) used 96 vCPU-seconds.", "A calculation may also rest on runs that weren't added for it."]}}